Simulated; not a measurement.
{"formula": "AgSnBr3", "space_group": "P2_1/m", "property": "spin–orbit splittings at the band edges", "method": {"name": "r²SCAN with spin–orbit coupling", "program": "dft", "known_error": "In our tests on 11 semiconductors with no atom heavier than tellurium, r²SCAN's split-off energies were typically 5% under the measured ones (in Carrier and Wei, arXiv:cond-mat/0403409), while its gaps are usually too narrow, and its spin splittings have had only one test against measurement (Sakano et al., arXiv:1205.3005)."}, "notes": ["The bands, and so the gap, were made self-consistent with spin–orbit coupling, with no atom moved.", "The crystal has an inversion, which with time reversal keeps every level twofold, so no band's spins are split.", "Coordinates of k are in the reciprocal axes of the conventional cell.", "The remaining notes are on the crystal's structure and ground state.", "r²SCAN+rVV10 puts Cu's and Ag's filled d levels too high, so such a compound's gap is typically 1 to 2 eV too narrow, and can close."], "caution": "The crystal's structure or ground state is in some doubt; see the notes after the results.", "structure": {"cell": {"a": 5.974, "b": 4.185, "c": 11.823, "beta": 101.66}, "sites": [["Ag", "2e", 0.2209, 0.25, 0.4339], ["Sn", "2e", 0.321, 0.25, 0.8101], ["Br", "2e", -0.1433, 0.25, 0.7283], ["Br", "2e", 0.7027, 0.25, 0.4003], ["Br", "2e", 0.7723, 0.25, 1.0443]], "relaxed_in": "r²SCAN+rVV10", "starting_structure": "a calculated one from the Alexandria database"}, "values": {"r²SCAN_gap_without_the_coupling_eV": 2.58, "r²SCAN_gap_with_the_coupling_eV": 2.53, "valence_top_at": "near k = (0.46, 0.21, 0.13)", "conduction_bottom_at": "near k = (0.16, 0, 0.41)", "valence_spin_splitting_meV": 0, "valence_spin_splitting_coefficient_α_eV_Å": 0, "conduction_spin_splitting_meV": 0, "conduction_spin_splitting_coefficient_α_eV_Å": 0}, "ground_state": {"method": "r²SCAN+rVV10", "program": "dft", "energy_above_hull_meV_per_atom": 20, "magnetic_order": "none"}, "notes_on_the_results": {"notes": ["Without the coupling, neither edge is a threefold level that lies clear of the other bands, so no split-off energy is given.", "The remaining notes are on the crystal's structure and ground state.", "The crystal's relaxation moved far from the starting structure."]}, "run_times": {"this_property": ["r²SCAN single point, 2 runs (10 atoms): 9 s (36 k-points) and 28 s (144 k-points) on 4 vCPUs (Intel Xeon).", "r²SCAN single point with band energies (10 atoms, 36 k-points, bands at 95 k-points): 10 s on 16 vCPUs (Intel Xeon).", "r²SCAN single point with band energies (10 atoms, 36 k-points, bands at 26 k-points): 22 s on 4 vCPUs (Intel Xeon).", "r²SCAN+SOC single point with band energies (10 atoms, 36 k-points, with a search for the band edges over many further k-points): 16 s on 16 vCPUs (Intel Xeon).", "Together these used 11 vCPU-minutes."]}}